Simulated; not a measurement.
{"formula": "Mn3Co", "space_group": "Immm", "property": "Bader charges", "method": {"name": "r²SCAN, with Bader's analysis of the density", "program": "our DFT code", "known_error": "In our tests on over 100 crystals, our DFT code's and VASP's mean charges of an element differed by 0.01 e in the median, and by about 0.3 e at most, in perchlorates, where our DFT code's match a calculation with all the electrons."}, "notes": ["Sites are numbered by element in the order of the structure's list, and are given only where an element's atoms differ by 0.05 e or more.", "A Bader charge is not an oxidation state: in a salt it's usually smaller, and in an alloy it also counts how the atoms share the space.", "Our own script averages the atoms' charges, and gives any maximum of the density on a bond between two like atoms of a non-metal or metalloid to those atoms.", "Electrons between the atoms, as in an electride, count as an atom's unless the density has a maximum there.", "The remaining notes are on the crystal's structure and ground state.", "r²SCAN puts the magnetic metals Cr, Fe and Co too low in energy beside many of their compounds, so one that has been made can seem unstable, most of all where that element is among its competing phases.", "r²SCAN can give a metal moments that are too large, or that the real one lacks, and can choose the wrong order.", "r²SCAN's large moments on Mn made several metals' volumes over 5% too large in our tests."], "caution": "The crystal's structure or ground state is in some doubt; see the notes after the results.", "values": {"mean_charges_e": {"Mn": 0.19, "Co": -0.57}, "charges_of_unlike_sites_e": {"Mn1": 0.27, "Mn2": 0.15}, "mean_basin_volumes_Å3": {"Mn": 12.6, "Co": 14.0}}, "structure": {"cell": {"a": 3.097, "b": 4.117, "c": 8.113}, "sites": [["Mn", "2a", 0, 0, 0], ["Mn", "4j", 0.5, 0, 0.2535], ["Co", "2c", 0.5, 0.5, 0]], "relaxed_in": "r²SCAN", "starting_structure": "a calculated one from the Open Quantum Materials Database"}, "ground_state": {"method": "r²SCAN", "program": "our DFT code", "energy_above_hull_meV_per_atom": 46, "magnetic_order": "antiferromagnetic", "kind_of_order_is_decided_in_this_method": false}, "notes_on_the_results": {"notes": ["The remaining notes are on the crystal's structure and ground state.", "The crystal's relaxation began in space group Fm-3m with 4 atoms in the primitive cell, and didn't keep that symmetry.", "The magnetic order is undecided, since the runs disagree on how the lowest states rank.", "Against the structure on which the magnetic orders were first compared, the lowest one's relaxation strains the crystal by up to 36.3%."]}, "run_times": {"this_property": ["Our DFT code, r²SCAN single point with Bader charges (8 atoms, 864 k-points, spin-polarised): 29 s on 16 vCPUs (Intel Xeon)."]}}